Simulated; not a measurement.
{"material": "amorphous Zn₅₈Si₂₉Al₁₃ oxide", "family": "amorphous oxide semiconductors", "design": {"base": "Zn", "second": "Al", "second_percent": 13, "third": "Si", "third_percent": 29, "fourth": null, "fourth_percent": 0}, "nominal_atomic_percent": {"Al": 5.52, "O": 57.54, "Si": 12.31, "Zn": 24.63}, "method": "One cell of this glass, which learned potentials quenched from the melt and DFT then relaxed. One cell's values scatter about the glass's. Springs kept the hot anions from pairing. So fast a quench leaves more disorder than a real glass has, and the composition may really crystallise or unmix. VASP then calculated the cells in r²SCAN+rVV10 at one k-point, without spin. A cell counts as relaxed if no force is over 0.15 eV/Å. A learned potential proposes how the ions follow a strain or a field, and directions in which it slides are pinned. That can leave one cell's modulus a fifth too high. The moduli are Voigt's averages, an upper bound. Neighbours are counted within 1.32 times the cation's usual distance to its three nearest anions, and their means are over the cations. The mean bond length averages each kind of bond's median. The formation energy is from the elements' crystals and molecules, whose runs had their own cutoff and k-meshes, with no correction. The electrons' responses are plain r²SCAN's. The spectrum is of independent electrons on a finer mesh, with the empty bands raised by HSE06's shift. Tauc's line is fitted where α is 30,000 to 200,000 per cm, and no gap is given where it ends well below the cells' lowest transitions. The index is at 633 nm, from ε∞ in a finite field, with that spectrum's dispersion.", "check_against_measurements": {"summary": "Against measurements on dense films and bulk glasses of oxides and oxynitrides, this method's mean error, and its root-mean-square error in a change, were: density 1% low and 5% (45 cases); Young's modulus 18% low and 21% (29 cases); index 1% high and 3% (34 cases); dielectric constant κ 3% low and 37% (76 cases); Tauc gap 13% low and 23% (31 cases, and 1 with no value). Over amorphous materials of all sorts, they were 1% high and 2% for 50 bond lengths, and 1% high and 13% for 53 coordination numbers. No formation energy or thermal conductivity was compared.", "properties": {"density": {"bar": "met", "least_change_taken_as_resolved": "12%"}, "Young's modulus": {"bar": "missed, with an error in a change of 21% (23% among films), against a bar of 11% and 64% for predicting no change", "least_change_taken_as_resolved": "26%"}, "refractive index": {"bar": "missed, with an error in a change of 4.1% among films, against a bar of 3.5% and 19% for predicting no change", "least_change_taken_as_resolved": "7%"}, "dielectric constant κ": {"bar": "missed, with an error in a change of 37% (45% among films), against a bar of 15% and 90% for predicting no change", "least_change_taken_as_resolved": "57%"}, "mean bond length": {"bar": "missed, with an error in a change of 2.7% among films, against a bar of 2% and 22% for predicting no change", "least_change_taken_as_resolved": "4%"}, "mean coordination number": {"bar": "missed, with an error in a change of 13% (15% among films), against a bar of 10% and 69% for predicting no change", "least_change_taken_as_resolved": "17%"}}}, "atoms_in_the_cell": {"Al": 6, "O": 58, "Si": 12, "Zn": 25}, "density_g_per_cm3": 3.993, "youngs_modulus_gpa": 80.714, "mean_coordination": 4.14, "mean_bond_length_angstrom": 1.849, "formation_energy_ev_per_atom": -2.294, "bulk_modulus_gpa": 62.956, "shear_modulus_gpa": 31.374, "failures": [], "structure_from_the_learned_potential": {"cubic_cell_side_angstrom": 10.895, "positions_angstrom": {"Al": [[3.154, 5.042, 4.19], [1.887, 10.412, 10.3], [5.787, 8.588, 8.052], [8.532, 0.272, 1.892], [2.289, 6.658, 6.562], [10.254, 6.303, 10.757]], "O": [[1.278, 2.519, 1.579], [5.425, 6.994, 8.77], [9.286, 4.909, 10.636], [1.748, 10.154, 8.421], [2.549, 9.458, 5.966], [5.46, 7.928, 0.293], [1.6, 9.937, 3.648], [1.568, 0.871, 5.636], [4.461, 9.736, 7.833], [0.836, 1.899, 8.203], [8.525, 5.798, 7.766], [5.91, 2.175, 6.482], [8.774, 1.229, 4.94], [5.747, 3.001, 4.151], [5.665, 4.82, 6.299], [4.4, 5.427, 3.029], [9.532, 1.771, 1.712], [3.481, 8.307, 2.01], [5.091, 3.654, 8.986], [9.225, 7.691, 0.123], [6.185, 7.981, 6.449], [5.704, 5.362, 0.026], [2.726, 1.094, 10.076], [9.98, 5.448, 3.377], [6.936, 0.872, 2.419], [7.208, 9.107, 8.887], [4.899, 2.958, 0.769], [3.388, 9.4, 10.464], [7.253, 3.283, 10.429], [7.558, 4.001, 2.495], [0.523, 7.607, 3.098], [2.447, 5.15, 7.417], [1.06, 8.855, 0.104], [0.401, 6.463, 9.281], [10.252, 9.914, 5.667], [3.213, 3.567, 5.15], [0.562, 5.971, 1.086], [0.027, 3.645, 6.028], [3.236, 6.589, 5.1], [0.536, 6.874, 6.093], [3.917, 0.298, 4.378], [7.617, 6.917, 4.721], [7.69, 9.689, 5.143], [2.292, 3.487, 9.813], [7.887, 3.854, 5.309], [9.762, 0.324, 8.597], [1.542, 5.161, 3.502], [3.348, 2.179, 7.636], [5.695, 8.655, 3.88], [2.622, 7.806, 7.869], [0.503, 0.238, 0.426], [3.331, 6.354, 10.332], [9.291, 10.23, 3.152], [4.992, 10.384, 1.389], [8.385, 10.309, 0.372], [6.237, 0.825, 9.619], [10.396, 2.404, 10.364], [9.135, 2.804, 8.087]], "Si": [[4.917, 6.618, 10.244], [9.039, 10.521, 4.727], [2.339, 2.153, 8.9], [0.436, 6.037, 2.665], [10.194, 1.877, 8.86], [2.934, 9.374, 7.56], [6.327, 3.501, 5.628], [0.078, 1.747, 0.878], [2.421, 10.654, 4.811], [4.317, 9.036, 0.827], [6.838, 8.315, 4.992], [5.733, 3.792, 10.439]], "Zn": [[9.281, 2.729, 6.127], [1.947, 5.226, 9.285], [5.608, 4.137, 2.436], [8.115, 5.375, 3.739], [0.094, 5.173, 5.037], [5.318, 1.729, 8.278], [8.628, 3.629, 0.94], [2.894, 2.726, 0.657], [4.105, 4.25, 7.374], [5.911, 1.007, 0.564], [1.667, 2.773, 5.961], [0.415, 8.54, 4.76], [4.295, 7.342, 3.52], [7.907, 10.872, 9.254], [7.528, 8.39, 10.613], [1.589, 8.825, 2.038], [0.362, 10.858, 7.096], [5.467, 10.515, 3.268], [10.268, 6.418, 7.616], [2.032, 7.694, 9.838], [4.316, 1.977, 5.159], [8.394, 4.359, 9.051], [7.66, 2.317, 3.606], [7.01, 6.175, 6.723], [10.118, 9.404, 0.244]]}}, "structure_relaxed_by_dft": {"cubic_cell_side_angstrom": 10.838, "positions_angstrom": {"Al": [[3.159, 5.024, 4.159], [1.883, 10.345, 10.245], [5.752, 8.557, 7.992], [8.49, 0.248, 1.911], [2.268, 6.631, 6.515], [10.2, 6.285, 10.664]], "O": [[1.291, 2.518, 1.631], [5.399, 6.958, 8.711], [9.25, 4.879, 10.565], [1.745, 10.124, 8.371], [2.522, 9.441, 5.914], [5.448, 7.882, 0.298], [1.517, 9.907, 3.607], [1.518, 0.911, 5.598], [4.456, 9.736, 7.762], [0.822, 1.896, 8.201], [8.454, 5.735, 7.73], [5.884, 2.145, 6.435], [8.773, 1.241, 4.924], [5.727, 2.98, 4.111], [5.624, 4.799, 6.248], [4.398, 5.416, 2.995], [9.492, 1.744, 1.777], [3.44, 8.277, 1.989], [5.091, 3.621, 8.931], [9.171, 7.663, 0.114], [6.108, 7.932, 6.388], [5.724, 5.324, 0.019], [2.723, 1.08, 10.063], [9.942, 5.342, 3.283], [6.907, 0.872, 2.428], [7.191, 9.045, 8.808], [4.875, 2.934, 0.78], [3.382, 9.332, 10.374], [7.229, 3.201, 10.412], [7.533, 4.006, 2.483], [0.48, 7.55, 3.044], [2.421, 5.118, 7.367], [1.042, 8.799, 0.062], [0.385, 6.432, 9.185], [10.18, 9.834, 5.673], [3.188, 3.556, 5.115], [0.598, 5.932, 1.014], [0.025, 3.715, 6.128], [3.225, 6.57, 5.063], [0.529, 6.841, 6.026], [3.85, 0.317, 4.295], [7.653, 6.939, 4.692], [7.608, 9.696, 5.172], [2.286, 3.47, 9.802], [7.863, 3.839, 5.28], [9.743, 0.264, 8.627], [1.56, 5.132, 3.448], [3.31, 2.161, 7.604], [5.688, 8.623, 3.821], [2.633, 7.78, 7.81], [0.527, 0.225, 0.479], [3.325, 6.29, 10.286], [9.217, 10.126, 3.166], [4.96, 10.347, 1.367], [8.319, 10.27, 0.374], [6.172, 0.789, 9.558], [10.334, 2.375, 10.37], [9.05, 2.717, 8.078]], "Si": [[4.907, 6.568, 10.191], [8.986, 10.467, 4.735], [2.327, 2.136, 8.89], [0.449, 5.981, 2.594], [10.135, 1.834, 8.868], [2.927, 9.352, 7.499], [6.301, 3.477, 5.591], [0.092, 1.731, 0.942], [2.356, 10.63, 4.757], [4.297, 8.994, 0.813], [6.807, 8.296, 4.96], [5.72, 3.748, 10.391]], "Zn": [[9.254, 2.724, 6.124], [1.89, 5.175, 9.236], [5.593, 4.112, 2.416], [8.083, 5.39, 3.715], [0.105, 5.113, 4.954], [5.255, 1.666, 8.207], [8.62, 3.619, 0.953], [2.901, 2.715, 0.703], [4.095, 4.251, 7.36], [5.92, 1.011, 0.567], [1.664, 2.804, 6.031], [0.37, 8.466, 4.714], [4.268, 7.326, 3.493], [7.85, 10.817, 9.189], [7.464, 8.352, 10.566], [1.543, 8.792, 2.004], [0.348, 10.792, 7.059], [5.439, 10.493, 3.247], [10.202, 6.322, 7.514], [2.037, 7.636, 9.764], [4.274, 1.974, 5.091], [8.33, 4.301, 9.008], [7.674, 2.33, 3.584], [6.939, 6.152, 6.729], [10.053, 9.387, 0.175]]}}, "run_times": ["melt and quench on the learned potential PET-MAD-S 1.6 (with VASP's single points, to correct its pressure), 6 runs (99 to 101 atoms): 1,562 to 3,912 s each on 16 vCPUs (AMD EPYC, Intel Xeon).", "r²SCAN+rVV10 relaxation in VASP, 6 runs (99 to 101 atoms): 711 to 1,678 s each on 16 vCPUs (AMD EPYC, Intel Xeon).", "r²SCAN response to a field in VASP, 4 runs (99 to 101 atoms): 1,383 to 2,511 s each on 16 vCPUs (AMD EPYC).", "r²SCAN+rVV10 force constants in VASP, 4 runs (99 to 101 atoms): 1,181 to 2,147 s each on 16 vCPUs (AMD EPYC).", "r²SCAN+rVV10 elastic constants in VASP, 6 runs (99 to 101 atoms): 1,684 to 2,559 s each on 16 vCPUs (AMD EPYC, Intel Xeon).", "HSE06 levels in VASP, 4 runs (99 to 101 atoms): 265 to 499 s each on 16 vCPUs (AMD EPYC).", "r²SCAN optical spectrum in VASP, 4 runs (99 to 101 atoms): 1,210 to 1,744 s each on 16 vCPUs (AMD EPYC, Intel Xeon)."]}